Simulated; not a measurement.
{"formula": "LaAu5", "space_group": "P6/mmm", "property": "orbital make-up of the electronic states", "method": {"name": "r²SCAN, with Löwdin's projections of the states", "program": "our DFT code", "known_error": "In our tests on 61 crystals, our DFT code and VASP agreed within 0.05 eV on a centre and 1 point on a share nine times in ten, but another choice of orbitals often changes a share by 10 to 60% of itself, and typically moves a centre by 0.1 eV, or by 0.3 for an early metal's d and 0.7 for a metal's p."}, "notes": ["Our DFT code projects the states on free atoms' orbitals, made orthogonal by Löwdin's method, and our own script averages over energy, so counts and shares are approximate.", "A shell's centre is the mean energy of the middle 80% of its filled states, over all its element's atoms, and its marks are the means around their 10% and 90% points. Its count includes its share of the bonds, so a formally empty shell has one too.", "Energies are from the Fermi level, and states are counted down to −12 eV, or −17 for La 5d. A shell may have gaps between its marks, so its centre is a mean and needn't be a level. Weight in a distant band can pull a mark far out, and the centre too.", "Densities of states are of both spins, and are converged to about 5%, except beside narrow peaks and in dips. Those at the Fermi level are averaged over about 0.1 eV, so beside a steep edge they take in its tail.", "The d shell of La is wide enough to take in part of the neighbours' states, so its weight in the filled states and at the Fermi level can be too high.", "The f shell of La is empty in the free atom, so its count is mixed in from other states, and its weight in the filled states and at the Fermi level depends much on the projection.", "These states are calculated without spin–orbit coupling, which would split Au 5d."], "caution": "Some of these results are doubtful; see the notes after them.", "structure": {"cell": {"a": 5.561, "c": 4.727}, "sites": [["La", "1a", 0, 0, 0], ["Au", "2c", "1/3", "2/3", 0], ["Au", "3g", 0.5, 0, 0.5]], "relaxed_in": "r²SCAN", "starting_structure": "a calculated one from the Open Quantum Materials Database"}, "values": {"filled_shells": {"La 5d": {"electrons_per_atom": 2.1, "centre_eV": -3.27, "lower_mark_eV": -6.7, "upper_mark_eV": -0.2}, "La 4f": {"electrons_per_atom": 0.2, "centre_eV": -2.81, "lower_mark_eV": -5.9, "upper_mark_eV": -0.2}, "Au 5d": {"electrons_per_atom": 9.7, "centre_eV": -4.77, "lower_mark_eV": -6.5, "upper_mark_eV": -2.9}}, "states_at_the_fermi_level_per_eV_per_atom": 0.42, "mean_states_per_eV_per_atom_in_ranges_from_the_fermi_level": {"−1.5 to 0 eV": 0.33, "−0.3 to 0 eV": 0.43, "0 to 0.3 eV": 0.59, "0 to 1.5 eV": 1.24}, "shares_at_the_fermi_level_percent": {"La 5d": 34, "Au 5d": 22, "La 4f": 4, "the rest": 41}, "states_at_the_fermi_level_per_eV_per_atom_of_its_element": {"La 5d": 0.84, "La 4f": 0.1, "Au 5d": 0.11}}, "ground_state": {"method": "r²SCAN", "program": "our DFT code", "energy_above_hull_meV_per_atom": 66, "magnetic_order": "none"}, "notes_on_the_results": {"notes": ["Within 1.5 eV of the Fermi level the density of states, per eV and atom and averaged over about 0.1 eV, is highest (7.01) at the upper end of that range. Within 1.5 eV of the Fermi level it is lowest (0.24) at the lower end of that range.", "The rest of the states lies in shells that aren't named, such as most elements' outer s, or in no orbital, as between the atoms. At the Fermi level it is so large that the named shells are a poor description. Most metals' empty p shells aren't projected on, so their neighbours' counts and shares take in part of that weight.", "The remaining notes are on the crystal's structure and ground state.", "Another structure of this formula, one from OQMD in space group F-43m, lies 40 meV per atom below the crystal."]}, "run_times": {"this_property": ["Our DFT code, r²SCAN single point with density of states (6 atoms, 8×8×8 k-mesh, 14×14×14 k-mesh for the density of states): 61 s on 4 vCPUs (Intel Xeon)."]}}